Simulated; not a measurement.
{"fragment": "SiF4", "formula": "SiF4", "face": "CsCl-type RuSi(110)", "about": "Part of a network of reactions for the thermal atomic layer deposition of RuSi on itself. The slab was cut from the crystal at rev-vdW-DF2's lattice (a = 2.931 Å), and is 6.3 Å thick, with its lowest 50% of atoms held and Ru and Si outermost. In rev-vdW-DF2 it had the lowest surface energy of 8 endings of 5 low-index faces that aren't polar, each in its smallest cell, at chemical potentials midway between those of the film's equilibria with its two neighbouring solids. In rev-vdW-DF2's tests of this slab with Cl, CO and an adatom, a finer k-mesh than the energies' moved an energy of adsorption by up to 0.03 eV (1.5%), a wider cell (where the site was the same) by 0.02 eV (1.1%), and more held layers by 0.04 eV (2.2%), where the percentages are of those energies' mean size. The film is taken to be this form of the crystal, though it may grow in another, or be amorphous.", "method": "Plane-wave PAW DFT. rev-vdW-DF2 made the structures and vibrations, from starts that learned potentials proposed, and r²SCAN+rVV10, optB88-vdW and RPBE are single points on those structures. optB88-vdW is close kin to rev-vdW-DF2, so their agreement shows little, and RPBE has no dispersion, so it binds large fragments too weakly. A star marks what is adsorbed. Each fragment is alone in its cell on a clean face, where a film that grows is crowded and rough. Energies are electronic, with no zero-point energy unless they say so. The slab is Ru32Si32, with its lowest 32 atoms held, in a cell of 0.97 nm² by 25 Å, with a dipole correction. Its k-mesh is 2×2 shifted for structures and 3×3 for energies, which are extrapolated from a Gaussian smearing of 0.2 eV. Each energy had a search for lower electronic states. rev-vdW-DF2's also tested for a magnet, and the other methods have spin only where it found one. Free molecules and solids were relaxed in rev-vdW-DF2 too, in cells and meshes of their own, and each method has one cutoff for them and the slab. Atoms count as bonded within 1.22 times the sum of their covalent radii plus 0.1 Å, and hollows of different stacking aren't told apart. Wavenumbers are with the slab held still, so by the reduced mass the stretch of a bond to one of its atoms is too low, by up to about half where that atom is much the lighter.", "search": "The learned potential PET-MAD relaxed 112 starts, which were made by bringing the free molecule down onto the face, so a form that lies behind a barrier isn't among them. It then tried 96 changes to the lowest. Another learned potential relaxed 144 more starts. DFT relaxed 5 of the proposed structures.", "known_errors": ["Against 9 binding energies of H, O and small molecules on Ru, Rh and Ir, derived from measurements, the mean absolute error was 0.33 eV (29% of the mean size) in rev-vdW-DF2, 0.49 (43%) in r²SCAN+rVV10, 0.33 (29%) in optB88-vdW and 0.29 (25%) in RPBE. In rev-vdW-DF2, all of them were too strong. RPBE's error is mostly that of NH₃ and two alkanes, which it binds too weakly or not at all. In rev-vdW-DF2, 7 differences between them of over 0.2 eV (0.61 on average) were 25% off, and 100% had the right sign. So rev-vdW-DF2 missed our pass mark (0.2 eV and 25%, with differences under 50% off and 85% right in sign). Trends between faces are barely tested. No measured case had a halogen, a precursor or a large ligand, or was on Mo or a compound.", "A random 75 early fragments were searched again, about three times as hard and from another seed. In rev-vdW-DF2 that found a state over 0.1 eV lower (3% of a mean formation energy) in 6 of them, by at most 0.8 eV. The larger ones among them had had about 50 to 65 starts on PET-MAD, where later ones have 112."], "adsorption_energy_eV": {"reaction": "SiF4(g) → SiF4*", "rev-vdW-DF2": -0.2, "r²SCAN+rVV10": -0.27, "optB88-vdW": -0.28, "RPBE": 0.1, "range": "0.38 eV, 179% of their mean size (0.08 eV without RPBE)", "signs": "differ, but only by RPBE's"}, "formation_energy_eV": {"reaction": "4 HF(g) + SiH4(g) → SiF4* + 4 H2(g)", "rev-vdW-DF2": -5.35, "r²SCAN+rVV10": -5.81, "optB88-vdW": -5.64, "RPBE": -4.53, "range": "1.28 eV, 24% of their mean size (0.46 eV without RPBE)", "signs": "agree"}, "desorption": {"about": "Whole, by detailed balance with an ideal gas, assuming that every collision sticks with no barrier, on 15 sites a nm². It may react sooner. The adsorbate's atoms vibrate harmonically on a rigid slab, with imaginary modes and those under 50 cm⁻¹ raised to that, which understates the entropy of what is loosely bound.", "°C": [200, 300, 400], "rev-vdW-DF2_zero_point_change_on_adsorbing_eV": 0.02, "free_energy_of_adsorption_at_10_Pa_eV": {"rev-vdW-DF2": [0.87, 1.08, 1.28], "r²SCAN+rVV10": [0.8, 1.01, 1.21], "optB88-vdW": [0.79, 1.0, 1.21]}, "log10_rate_constant_per_s": {"rev-vdW-DF2": [13.2, 13.3, 13.4], "r²SCAN+rVV10": [12.4, 12.7, 12.9], "optB88-vdW": [12.3, 12.7, 12.8], "range": [0.9, 0.6, 0.6]}, "unbound_at_this_structure_or_too_weakly_bound_for_a_rate_in": ["RPBE"]}, "in_rev-vdW-DF2": {"bonded": "no bond to the slab", "bonds_to_the_slab_Å": "none, and the nearest contact is 3.46 Å", "own_bonds_Å": {"F1–Si2": 1.57, "Si2–F3": 1.57, "Si2–F4": 1.57, "Si2–F5": 1.57}, "bader_charge_e": -0.06, "bader_charges_e": {"F1": -0.85, "Si2": 3.31, "F3": -0.83, "F4": -0.85, "F5": -0.85}, "work_function_eV": {"clean": 5.14, "with_it": 5.1}, "largest_move_of_a_slab_atom_Å": 0.01, "wavenumbers_cm-1": "9 10 14 32 35 36 249 249 357 364 364 751 972 974 983", "structure_Å": "F1 0.00 0.00 3.46; Si2 -1.28 0.83 3.88; F3 -1.37 0.88 5.45; F4 -1.16 2.29 3.32; F5 -2.57 0.13 3.30"}, "run_times": ["a search for a fragment's poses with the learned potential PET-MAD (69 atoms): 775 s on 16 vCPUs (Intel Xeon).", "relaxations with a learned potential, and not DFT (69 atoms): 12 s on one shared H100.", "rev-vdW-DF2 relaxation of a slab, 6 runs (64 to 69 atoms): 22 to 297 s each on 16 vCPUs (AMD EPYC, Intel Xeon).", "rev-vdW-DF2 single point on a slab, with a search for lower electronic states, 3 runs (64 to 69 atoms): 13 to 164 s each on 16 vCPUs (AMD EPYC).", "r²SCAN+rVV10 single point on a slab, with a search for lower electronic states, 2 runs (64 to 69 atoms): 79 to 92 s each on 16 vCPUs (AMD EPYC).", "optB88-vdW single point on a slab, with a search for lower electronic states, 2 runs (64 to 69 atoms): 22 to 86 s each on 16 vCPUs (AMD EPYC, Intel Xeon).", "RPBE single point on a slab, with a search for lower electronic states, 2 runs (64 to 69 atoms): 19 to 27 s each on 16 vCPUs (AMD EPYC).", "rev-vdW-DF2 force constants of an adsorbate by finite differences in the DFT code (69 atoms): 1,045 s on 16 vCPUs (Intel Xeon)."]}